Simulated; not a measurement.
{"formula": "Mn3Sn", "space_group": "P6_3/mmc", "property": "the elastic constants, and the bulk, shear and Young's moduli", "method": {"name": "small strains, starting from the crystal as relaxed in OFR2", "program": "VASP 6.6.1", "run_in": "OFR2", "as_run": ["VASP strained the relaxed crystal, in OFR2."], "in_general": "The cell is strained slightly along each independent direction, its atoms are relaxed, and the elastic constants are read from the stresses, in the ground state's own method and magnetic order. The moduli are Hill's means for a dense polycrystal at 0 K. They say how a perfect crystal gives at first, and nothing of when it yields or breaks. Our DFT code, VASP or ABINIT gives the forces and stresses, and our own scripts fit the constants to them. Outside our DFT code they also relax the atoms, and they correct VASP's stress for its cutoff.", "caveats": ["Real crystals have a little extra Mn on the Sn sites. This is the ideal Mn₃Sn."]}, "notes": ["VASP strained the relaxed crystal, in OFR2."], "structure": {"cell": {"a": 5.392, "c": 4.279}, "sites": [["Mn", "6h", 0.8491, 0.6982, 0.25], ["Sn", "2c", "1/3", "2/3", 0.25]], "relaxed_in": "OFR2", "starting_structure": "a measured one from the Crystallography Open Database"}, "values": {"bulk_modulus_in_GPa": null, "shear_modulus_in_GPa": null, "Young's_modulus_in_GPa": null}, "notes_on_the_results": {"notes": ["Stiffness: no result. This state's structure is not its own minimum, so it has no elastic constants."]}, "run_times": {"this_calculation": ["VASP, OFR2 single point (8 atoms, 80 k-points, spin-polarised, light settings): 3.0 min on 4 vCPUs (AMD EPYC).", "VASP, OFR2 single point (8 atoms, 576 k-points, spin-polarised): 19 min on 16 vCPUs (Intel Xeon).", "The learned potential PET-OMat, finite-difference Hessian to precondition DFT's relaxation, 2 runs (8 atoms): 8 to 14 s each on 4 vCPUs.", "VASP, OFR2 relaxation, 2 runs (8 atoms, spin-polarised): 58 min (252 k-points, 6 steps) and 6.2 h (576 k-points, 12 steps) on 16 vCPUs (AMD EPYC).", "VASP, OFR2 relaxation, with its SCF unconverged (8 atoms, 576 k-points, spin-polarised): 7.9 h on 16 vCPUs (AMD EPYC).", "VASP, check of an input that wasn't run, unfinished: 2 s on 16 vCPUs (AMD EPYC).", "Together these used 246 vCPU-hours."]}}